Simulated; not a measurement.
{"material": "amorphous Si₇₁B₂₁Y₈ oxynitride with 64% N", "family": "silicate glasses and oxynitrides", "design": {"base": "Si", "second": "B", "second_percent": 21, "third": "Y", "third_percent": 8, "fourth": null, "fourth_percent": 0, "nitrogen": 64}, "nominal_atomic_percent": {"B": 8.73, "N": 37.39, "O": 21.03, "Si": 29.52, "Y": 3.33}, "method": "One cell of this glass, which learned potentials quenched from the melt and DFT then relaxed. One cell's values scatter about the glass's. Springs kept the hot anions from pairing. So fast a quench leaves more disorder than a real glass has, and the composition may really crystallise or unmix. VASP then calculated the cells in r²SCAN+rVV10 at one k-point, without spin. A cell counts as relaxed if no force is over 0.15 eV/Å. A learned potential proposes how the ions follow a strain or a field, and directions in which it slides are pinned. That can leave one cell's modulus a fifth too high. The moduli are Voigt's averages, an upper bound. Neighbours are counted within 1.32 times the cation's usual distance to its three nearest anions, and their means are over the cations. The mean bond length averages each kind of bond's median. The formation energy is from the elements' crystals and molecules, whose runs had their own cutoff and k-meshes, with no correction. The electrons' responses are plain r²SCAN's. The spectrum is of independent electrons on a finer mesh, with the empty bands raised by HSE06's shift. Tauc's line is fitted where α is 30,000 to 200,000 per cm, and no gap is given where it ends well below the cells' lowest transitions. The index is at 633 nm, from ε∞ in a finite field, with that spectrum's dispersion.", "check_against_measurements": {"summary": "Against measurements on dense films and bulk glasses of oxides and oxynitrides, this method's mean error, and its root-mean-square error in a change, were: density 1% low and 5% (45 cases); Young's modulus 18% low and 21% (29 cases); index 1% high and 3% (34 cases); dielectric constant κ 3% low and 37% (76 cases); Tauc gap 13% low and 23% (31 cases, and 1 with no value). Over amorphous materials of all sorts, they were 1% high and 2% for 50 bond lengths, and 1% high and 13% for 53 coordination numbers. No formation energy or thermal conductivity was compared.", "properties": {"density": {"bar": "met", "least_change_taken_as_resolved": "12%"}, "Young's modulus": {"bar": "missed, with an error in a change of 21% (23% among films), against a bar of 11% and 64% for predicting no change", "least_change_taken_as_resolved": "26%"}, "refractive index": {"bar": "missed, with an error in a change of 4.1% among films, against a bar of 3.5% and 19% for predicting no change", "least_change_taken_as_resolved": "7%"}, "dielectric constant κ": {"bar": "missed, with an error in a change of 37% (45% among films), against a bar of 15% and 90% for predicting no change", "least_change_taken_as_resolved": "57%"}, "Tauc gap": {"bar": "missed, with an error in a change of 23%, against a bar of 9% and 39% for predicting no change", "least_change_taken_as_resolved": "26%"}, "mean bond length": {"bar": "missed, with an error in a change of 2.7% among films, against a bar of 2% and 22% for predicting no change", "least_change_taken_as_resolved": "4%"}, "mean coordination number": {"bar": "missed, with an error in a change of 13% (15% among films), against a bar of 10% and 69% for predicting no change", "least_change_taken_as_resolved": "17%"}}}, "caution": "Some of these results are doubtful; see the notes after them.", "atoms_in_the_cell": {"B": 9, "N": 38, "O": 21, "Si": 30, "Y": 3}, "density_g_per_cm3": 2.904, "youngs_modulus_gpa": 167.739, "mean_coordination": 3.976, "mean_bond_length_angstrom": 1.761, "formation_energy_ev_per_atom": -1.669, "static_dielectric_constant": 7.35, "refractive_index": 1.863, "tauc_gap_ev": 4.83, "bulk_modulus_gpa": 109.486, "shear_modulus_gpa": 67.384, "electronic_dielectric_constant": 3.386, "hse06_gap_between_levels_at_gamma_ev": 4.306, "failures": [], "structure_from_the_learned_potential": {"cubic_cell_side_angstrom": 10.596, "positions_angstrom": {"B": [[2.91, 0.97, 4.037], [6.851, 5.357, 9.215], [4.654, 8.147, 4.809], [5.918, 6.478, 4.929], [7.062, 8.999, 4.993], [3.96, 2.884, 7.198], [8.525, 0.674, 9.828], [8.59, 5.76, 2.924], [9.408, 3.056, 9.154]], "N": [[8.405, 4.395, 3.501], [6.005, 0.365, 7.118], [6.528, 2.553, 4.998], [8.839, 3.742, 6.121], [4.331, 1.153, 3.921], [6.253, 5.79, 10.309], [6.555, 10.295, 4.547], [6.137, 7.906, 5.199], [1.306, 9.341, 9.833], [7.053, 8.503, 0.028], [9.416, 6.793, 3.665], [8.717, 0.98, 6.054], [8.055, 9.295, 2.507], [3.815, 6.047, 1.688], [0.74, 2.322, 6.985], [7.429, 4.936, 8.119], [4.196, 2.968, 0.624], [8.918, 1.957, 9.493], [8.237, 0.282, 0.59], [8.403, 8.779, 5.493], [9.728, 6.353, 6.954], [4.297, 8.838, 3.436], [4.323, 3.89, 3.396], [4.552, 6.58, 4.361], [3.496, 1.563, 7.701], [4.215, 3.801, 8.25], [1.818, 5.065, 7.324], [8.246, 6.472, 1.696], [10.301, 8.753, 1.581], [3.287, 5.409, 9.755], [10.424, 2.355, 4.287], [1.241, 6.652, 0.457], [1.99, 0.529, 3.094], [1.271, 7.156, 5.396], [5.639, 0.169, 1.687], [10.057, 4.141, 8.589], [7.577, 7.92, 7.974], [3.926, 3.273, 5.849]], "O": [[5.418, 1.138, 9.714], [4.219, 6.481, 7.245], [5.973, 7.449, 2.026], [1.443, 6.367, 2.996], [0.04, 10.248, 4.7], [1.89, 3.156, 9.392], [3.303, 0.295, 0.362], [6.677, 5.391, 5.195], [10.101, 0.85, 2.279], [4.037, 9.768, 8.722], [3.901, 8.738, 5.85], [9.691, 8.006, 9.68], [2.395, 0.841, 5.359], [1.597, 10.269, 7.329], [10.423, 4.465, 2.038], [8.477, 10.234, 8.924], [0.402, 4.781, 4.556], [3.55, 8.131, 0.015], [10.064, 9.108, 7.158], [1.409, 7.615, 7.975], [2.172, 4.193, 1.572]], "Si": [[0.351, 6.397, 4.229], [4.665, 1.219, 0.572], [0.881, 6.495, 6.918], [7.528, 3.983, 4.968], [9.836, 2.351, 5.953], [2.065, 1.183, 6.902], [5.239, 10.402, 3.372], [9.315, 10.209, 1.692], [3.439, 3.657, 9.797], [6.843, 6.898, 0.754], [1.038, 3.667, 8.092], [8.797, 7.796, 6.874], [3.03, 9.582, 10.063], [0.444, 0.919, 3.573], [0.373, 8.124, 0.143], [7.014, 9.828, 1.17], [9.429, 10.075, 5.807], [8.174, 8.668, 9.341], [4.567, 7.196, 2.725], [0.868, 9.118, 8.18], [8.911, 4.861, 7.462], [10.042, 3.849, 3.533], [3.813, 4.207, 1.874], [3.491, 5.36, 8.072], [4.824, 2.719, 4.512], [6.873, 0.957, 5.782], [9.002, 7.875, 2.381], [1.112, 5.415, 1.674], [3.016, 6.607, 0.273], [4.84, 0.648, 8.245]], "Y": [[5.37, 8.319, 7.492], [2.172, 9.154, 4.638], [2.967, 5.032, 4.937]]}}, "structure_relaxed_by_dft": {"cubic_cell_side_angstrom": 10.587, "positions_angstrom": {"B": [[2.915, 0.993, 4.016], [6.847, 5.327, 9.216], [4.66, 8.153, 4.808], [5.914, 6.472, 4.939], [7.064, 8.987, 4.982], [3.968, 2.886, 7.199], [8.506, 0.679, 9.803], [8.575, 5.747, 2.906], [9.395, 3.072, 9.163]], "N": [[8.391, 4.388, 3.503], [5.992, 0.33, 7.11], [6.525, 2.552, 5.016], [8.838, 3.737, 6.125], [4.334, 1.164, 3.925], [6.227, 5.781, 10.292], [6.553, 10.287, 4.539], [6.134, 7.905, 5.204], [1.293, 9.339, 9.819], [7.025, 8.493, 0.017], [9.401, 6.784, 3.659], [8.707, 0.971, 6.055], [8.044, 9.292, 2.488], [3.804, 6.05, 1.692], [0.733, 2.308, 6.998], [7.419, 4.901, 8.116], [4.208, 2.974, 0.629], [8.898, 1.956, 9.454], [8.23, 0.284, 0.574], [8.405, 8.768, 5.48], [9.724, 6.338, 6.947], [4.297, 8.842, 3.436], [4.334, 3.897, 3.399], [4.548, 6.582, 4.361], [3.497, 1.559, 7.692], [4.221, 3.802, 8.247], [1.823, 5.054, 7.314], [8.245, 6.462, 1.673], [10.298, 8.747, 1.586], [3.302, 5.429, 9.739], [10.412, 2.342, 4.285], [1.225, 6.633, 0.444], [2.001, 0.515, 3.086], [1.277, 7.139, 5.391], [5.633, 0.177, 1.68], [10.059, 4.161, 8.607], [7.567, 7.894, 7.961], [3.922, 3.276, 5.85]], "O": [[5.422, 1.131, 9.701], [4.218, 6.463, 7.202], [5.973, 7.422, 2.034], [1.432, 6.363, 2.982], [0.047, 10.243, 4.7], [1.897, 3.16, 9.397], [3.294, 0.323, 0.361], [6.676, 5.386, 5.201], [10.107, 0.849, 2.265], [4.023, 9.759, 8.732], [3.898, 8.737, 5.863], [9.673, 7.996, 9.672], [2.376, 0.891, 5.339], [1.61, 10.236, 7.28], [10.414, 4.441, 2.035], [8.453, 10.221, 8.901], [0.4, 4.773, 4.552], [3.516, 8.152, 0.066], [10.061, 9.093, 7.15], [1.417, 7.607, 7.969], [2.179, 4.189, 1.568]], "Si": [[0.347, 6.394, 4.221], [4.671, 1.23, 0.573], [0.885, 6.483, 6.915], [7.525, 3.979, 4.971], [9.824, 2.341, 5.96], [2.067, 1.183, 6.892], [5.237, 10.404, 3.369], [9.306, 10.208, 1.68], [3.446, 3.667, 9.795], [6.834, 6.888, 0.744], [1.035, 3.661, 8.096], [8.786, 7.777, 6.86], [3.009, 9.595, 10.068], [0.453, 0.917, 3.563], [0.362, 8.115, 0.143], [7.004, 9.822, 1.157], [9.421, 10.064, 5.801], [8.156, 8.656, 9.324], [4.561, 7.196, 2.729], [0.872, 9.112, 8.168], [8.908, 4.849, 7.468], [10.026, 3.834, 3.532], [3.819, 4.216, 1.876], [3.497, 5.353, 8.057], [4.831, 2.726, 4.519], [6.866, 0.949, 5.784], [8.988, 7.867, 2.378], [1.102, 5.401, 1.665], [3.003, 6.61, 0.28], [4.832, 0.642, 8.24]], "Y": [[5.363, 8.308, 7.511], [2.184, 9.17, 4.687], [2.96, 5.038, 4.929]]}}, "notes_on_the_results": {"known_limit": "Over the 6 cells of amorphous Si₇₁B₂₁Y₈ oxynitride with 64% N, 6 of the 53 B atoms have only two neighbours. The learned potential's fast quench often leaves such atoms, so boron's coordination here, and the properties that depend on it, needn't be a real glass's."}, "run_times": ["melt and quench on the learned potential PET-MAD-S 1.6 (with VASP's single points, to correct its pressure), 6 runs (101 atoms): 7,053 to 9,040 s each on 4 vCPUs (AMD EPYC).", "r²SCAN+rVV10 relaxation in VASP, 6 runs (101 atoms): 235 to 444 s each on 16 vCPUs (AMD EPYC, Intel Xeon).", "r²SCAN response to a field in VASP, 4 runs (101 atoms): 1,202 to 1,887 s each on 16 vCPUs (AMD EPYC).", "r²SCAN+rVV10 force constants in VASP, 4 runs (101 atoms): 441 to 699 s each on 16 vCPUs (AMD EPYC, Intel Xeon).", "r²SCAN+rVV10 elastic constants in VASP, 6 runs (101 atoms): 547 to 1,086 s each on 16 vCPUs (AMD EPYC, Intel Xeon).", "HSE06 levels in VASP, 4 runs (101 atoms): 126 to 168 s each on 16 vCPUs (AMD EPYC).", "r²SCAN optical spectrum in VASP, 4 runs (101 atoms): 433 to 760 s each on 16 vCPUs (AMD EPYC, Intel Xeon)."]}